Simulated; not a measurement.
{"material": "an amorphous solid of 10.0% Ga, 30.0% Ge, 60.0% Se by atoms", "nominal_atomic_percent": {"Ga": 10.0, "Ge": 30.0, "Se": 60.0}, "how_its_cells_were_made": "A learned potential (a NEP) cooled 6 melts of about 100 atoms (starting temperature 1200 K) at 0.7 K/ps, under 0.3 GPa, and another, PET-MAD, annealed them. VASP, in r²SCAN+rVV10 without spin, then relaxed each glass's atoms and volume at 0 K. The melts were cooled under a load, which was chosen to bring six trial glasses near their measured densities. So fast a quench leaves more disorder than a real glass has, and the composition may really crystallise or unmix.", "cell": "Number 5 of 6. One cell's values scatter about the glass's.", "atoms_in_the_cell": {"Ga": 10, "Ge": 30, "Se": 60}, "structure": {"method": "A learned potential's quench, last relaxed in r²SCAN+rVV10 by our DFT code.", "cubic_cell_side_angstrom": 13.968, "positions_angstrom": {"Ga": [[6.72, 9.24, 6.42], [5.32, 6.56, 0.87], [11.66, 3.4, 6.89], [2.77, 6.8, 7.98], [10.36, 3.22, 3.09], [3.35, 1.48, 3.81], [4.93, 10.71, 0.2], [9.57, 0.79, 5.85], [1.11, 9.91, 9.29], [0.33, 6.6, 11.01]], "Ge": [[2.54, 7.35, 2.67], [12.39, 12.93, 13.62], [1.62, 4.83, 5.29], [0.43, 3.51, 13.2], [10.09, 9.64, 5.17], [7.02, 4.78, 11.27], [6.97, 2.01, 13.31], [6.61, 1.55, 9.72], [7.69, 12.5, 8.06], [2.43, 13.06, 0.98], [2.35, 10.94, 2.41], [11.1, 7.04, 6.5], [1.11, 1.99, 10.18], [12.1, 11.17, 11.2], [10.95, 3.76, 0.03], [1.64, 13.39, 8.48], [6.3, 6.63, 8.83], [12.7, 10.91, 2.61], [7.12, 2.47, 2.72], [12.95, 3.5, 9.94], [7.42, 9.58, 12.39], [1.0, 12.82, 4.91], [9.99, 6.66, 1.46], [6.6, 1.13, 5.78], [0.22, 0.23, 0.93], [5.62, 12.66, 11.33], [13.16, 6.79, 7.73], [4.59, 8.39, 3.67], [3.5, 6.87, 11.28], [10.43, 9.78, 0.06]], "Se": [[5.13, 8.46, 13.22], [7.94, 13.41, 10.27], [9.82, 5.56, 13.08], [5.89, 4.53, 13.35], [12.35, 2.53, 12.33], [6.89, 11.94, 13.41], [3.68, 5.48, 6.21], [11.5, 1.95, 4.89], [2.76, 1.52, 8.42], [3.96, 0.82, 1.55], [12.26, 6.97, 9.88], [11.95, 8.29, 0.99], [6.42, 7.09, 2.94], [9.84, 12.74, 7.12], [11.16, 7.69, 4.24], [7.98, 0.27, 4.0], [8.12, 2.28, 7.15], [10.69, 11.99, 1.12], [5.24, 2.75, 4.67], [0.34, 2.55, 1.41], [13.8, 13.4, 6.83], [0.68, 6.6, 3.98], [8.36, 4.26, 3.76], [3.23, 5.51, 1.39], [1.71, 9.0, 1.15], [0.68, 13.64, 10.6], [7.07, 6.83, 6.68], [11.42, 11.49, 4.64], [4.39, 9.34, 5.79], [4.43, 8.14, 9.24], [13.66, 11.02, 12.97], [3.15, 11.89, 13.03], [1.14, 10.48, 4.42], [13.96, 4.51, 7.16], [5.12, 1.1, 11.87], [7.89, 10.13, 4.55], [1.61, 8.69, 11.36], [11.19, 13.35, 11.63], [11.9, 4.8, 2.0], [12.88, 10.83, 9.05], [2.33, 2.65, 12.19], [5.45, 4.5, 9.47], [9.97, 1.86, 1.08], [4.78, 10.69, 2.64], [0.1, 5.85, 13.29], [10.17, 8.98, 7.45], [10.34, 9.62, 11.65], [1.01, 8.33, 7.3], [1.35, 2.63, 4.56], [8.37, 2.81, 11.17], [2.01, 5.34, 9.77], [5.68, 13.29, 7.0], [11.71, 1.84, 8.66], [7.05, 10.31, 8.57], [8.3, 9.0, 0.68], [2.87, 11.36, 8.48], [7.93, 6.84, 10.59], [13.36, 13.53, 3.13], [3.26, 13.31, 4.89], [9.99, 5.07, 7.08]]}}, "density": {"method": "The volume that VASP's r²SCAN+rVV10 gave after the learned potential's quench.", "known_error": "It was about 4% under the measured density in 32 chalcogenide glasses and films.", "g_per_cm3": 4.64}, "thermal_conductivity": {"method": "Calculated by the harmonic theory of Allen and Feldman, in r²SCAN+rVV10 without spin, by our plane-wave PAW DFT code. That relaxed the cell's atoms again at its volume, to 0.003 eV/Å, and found its force constants by perturbation theory, at 420 eV and Γ. They were interpolated to 4×4×4 wavevectors, with the long-ranged forces of the Born charges. A mode's diffusivity sums its couplings to the others by the heat flux, and we gave that sum's delta function a Gaussian's standard deviation of 0.43 meV, which is four spacings of the lower half of the modes. The modes have Bose–Einstein statistics, and the structure is frozen at every temperature. Anharmonicity, the long free paths of sound waves, any electrons' heat and a film's interfaces are left out.", "known_error": "It usually reads low, and it failed its check on changes. For about 35 chalcogenide glasses and films at room temperature, it gave a median of about 0.75 of the measured value, and 0.6 to 1.15 for eight in ten. Most bulk selenides read about 0.7, as did Ge₂Sb₂Te₅, the best-measured film, while one laboratory's films and two Te-rich glasses mostly read high. It followed the changes among bulk Ge–Ga–Se glasses, but among like tellurides it did worse than assuming none. Other temperatures are unchecked, and many such glasses soften or crystallise below 600 K.", "at_300_k_w_per_m_k": 0.187, "along_x_y_and_z_at_300_k_w_per_m_k": [0.163, 0.205, 0.194], "by_temperature_w_per_m_k": {"100 K": 0.163, "150 K": 0.176, "200 K": 0.182, "250 K": 0.186, "300 K": 0.187, "400 K": 0.189, "500 K": 0.19, "600 K": 0.191}}, "dielectric_response": {"method": "Perturbation theory in r²SCAN+rVV10 by our DFT code, on one shifted k-point, with the ions' part from the harmonic modes at Γ. One soft mode can dominate that part in a cell.", "known_error": "These weren't checked against measurements, and defect levels in a quenched cell's gap can inflate them. In 99 chalcogenide cells the electronic constant was a median 6% above that of a method in VASP, and the static one 9%.", "electronic_dielectric_constant": 7.74, "static_dielectric_constant": 12.4, "mean_born_charges_e": {"Ga": 2.47, "Ge": 2.34, "Se": -1.58}}, "run_times": ["r²SCAN+rVV10 relaxation, perturbation theory with a field and Allen–Feldman sums in our DFT code (100 atoms): 3,819 s on 16 vCPUs (AMD EPYC)."]}